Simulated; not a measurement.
{"formula": "Y6GeSe4", "space_group": "Cmcm", "property": "relaxed structure and formation energy", "method": {"name": "r²SCAN+rVV10", "program": "dft", "known_error": "On compounds with a large volume per atom in our tests, it missed measured formation enthalpies by 0.06 eV per atom and volumes by 1.7% on average. Its competing phases and elements may have used any of our builds. Put on one zero, their energies agreed within 0.13 meV per atom in nine of ten, but about one magnetic run in fifty ended in another state."}, "notes": ["A learned potential took the relaxation's first steps, and DFT finished it. No distortion of lower symmetry was looked for, except any that an order of spins or orbitals brings, so the crystal may be unstable against one.", "The hull is built from a list of measured and predicted phases of these elements, in the same method. Most of those were relaxed by a learned potential and then loosely by DFT, which in a few left the potential's cell as it was.", "In our tests the cohesive energies of 22 transition metals missed by 0.4 eV per atom on average, and a compound carries its elements' errors in proportion.", "The states at the Fermi level are averaged over about 0.1 eV.", "A label such as Y1 counts that element's sites, in the structure's order.", "The formation energy is relative to hcp Y (ferromagnetic in r²SCAN+rVV10, unlike the real metal; the moments lower that metal by about 40 meV per Y atom), diamond Ge and trigonal Se.", "Our list of phases has no other structure of this formula, so none was compared."], "caution": "Some of these results are doubtful; see the notes after them.", "structure": {"cell": {"a": 4.039, "b": 13.152, "c": 20.411}, "sites": [["Y", "4a", 0, 0, 0], ["Y", "4c", 0, 0.1708, 0.25], ["Y", "8f", 0, 0.2681, 0.5984], ["Y", "8f", 0, 0.4418, 0.1683], ["Ge", "4c", 0, 0.828, 0.25], ["Se", "8f", 0, 0.0841, 0.1253], ["Se", "8f", 0, 0.3574, 0.0371]], "relaxed_in": "r²SCAN+rVV10", "before_relaxation": {"source": "a guess, made by putting other elements into a known structure and scaling its cell", "space_group": "Cmcm", "cell": {"a": 4.113, "b": 13.131, "c": 20.481}, "sites": [["Y", "4a", 0, 0, 0], ["Y", "4c", 0, 0.162, 0.25], ["Y", "8f", 0, 0.2677, 0.5961], ["Y", "8f", 0, 0.4512, 0.1638], ["Ge", "4c", 0, 0.833, 0.25], ["Se", "8f", 0, 0.0888, 0.1234], ["Se", "8f", 0, 0.3583, 0.037]]}}, "values": {"formation_energy_eV_per_atom": -1.706, "energy_above_hull_meV_per_atom": 56, "cohesive_energy_eV_per_atom": 5.43, "band_gap_eV": 0.0, "states_at_fermi_level_per_eV_per_atom": 0.53, "unenhanced_sommerfeld_coefficient_mJ_per_K2_per_mol_of_atoms": 1.25, "density_g_per_cm3": 5.65, "volume_Å3_per_atom": 24.64, "magnetic_order": "ferromagnetic", "kind_of_order_is_decided_in_this_method": false, "net_moment_μB_per_formula_unit": 1.23, "dimensions_of_bonding": 3, "is_polar": false, "nearest_neighbours_Å": {"Y–Se": 2.79, "Y–Ge": 2.89}, "neighbours": {"Y1": "6 Se (2 at 2.79 and 4 at 2.86 Å) [YSe₆ octahedron]", "Y2": "2 Se at 2.79 Å and 2 Ge at 2.89 Å [YSe₂Ge₂, with angles of 89, 107 and 132°]", "Y3": "5 Se (2 at 2.86, 2 at 2.89 and 1 at 3.01 Å) and 1 Ge at 3.34 Å", "Y4": "3 Se (2 at 2.89 and 1 at 2.90 Å), 2 Ge at 3.02 Å and 1 Y at 3.33 Å", "Ge": "8 Y (2 at 2.89, 4 at 3.02 and 2 at 3.34 Å)", "Se1": "6 Y (2 at 2.79, 2 at 2.86 and 2 at 2.89 Å)", "Se2": "6 Y at 2.86 to 3.01 Å"}, "lowest_mixture_of_other_formulas": [{"formula": "Y5GeSe4", "space_group": "I4/m", "share_of_atoms": 0.909, "formation_energy_eV_per_atom": -1.938, "structure_is_from": "Alexandria"}, {"formula": "Y", "share_of_atoms": 0.091}], "energy_above_that_mixture_meV_per_atom": 56}, "notes_on_the_results": {"notes": ["Through its 2 to 6 Se, each Y shares edges with 0 to 12 Y, and corners with 6 to 10 Y (Y–Se–Y 80 to 180°). That count leaves out Ge.", "The magnetic order is undecided, since a rougher run with opposed spins, which are slight within the atomic spheres, ended near or below parallel spins and wasn't followed up. DFT often gives a metal weak moments that the real one lacks, so this one's may not be real."]}, "run_times": {"relaxation_and_ground_state": ["The learned potential PET-MAD, first guess at the structure, which DFT may not use (22 atoms): 8 s on 4 vCPUs (AMD EPYC).", "r²SCAN+rVV10 single point, 15 runs: from 9 s (22 atoms, 160 k-points) to 7.1 min (22 atoms, 96 k-points, spin-polarised, light settings) on 16 vCPUs, summing to 22 min.", "r²SCAN+rVV10 relaxation, 3 runs (22 atoms): from 37 s (80 k-points, 4 steps) to 3.6 min (80 k-points, spin-polarised, 5 steps) on 16 vCPUs (Intel Xeon), summing to 5.3 min.", "r²SCAN+rVV10 single point with band energies (22 atoms, 160 k-points, bands at 112 k-points, spin-polarised): 69 s on 16 vCPUs (AMD EPYC).", "Together these used 7.7 vCPU-hours."]}}